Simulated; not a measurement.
{"formula": "La2RhIn8", "space_group": "P4/mmm", "property": "vacancy", "of": {"defect": "In vacancy", "site": ["In", "2e", 0, 0.5, 0.5], "charge": 0}, "method": {"name": "r²SCAN supercell, relaxed in a fixed cell", "program": "dft", "known_error": "In 25 pure metals the vacancy's energy was 0.3 eV from the measured one on average and up to 1.1 eV off; no alloy or metallic compound was checked, and of magnetic compounds only two oxides, whose O vacancies were 0.3 and 0.9 eV too high."}, "notes": ["It is in a supercell of 55 atoms that repeats every 10.6 Å.", "In the compound the chemical potential of In is at most its element's, and wherever it is lower, the vacancy costs less by as much.", "An element's sites are numbered in the order in which the structure lists them."], "values": {"formation_energy_with_its_atom_put_in_its_element_eV": 1.09, "the_same_with_no_atom_moved_eV": 1.13, "element_as": "tetragonal In (space group I4/mmm)", "change_of_net_moment_muB": 0.0}, "structure": {"cell": {"a": 4.72, "c": 12.443}, "sites": [["La", "2g", 0, 0, 0.3055], ["Rh", "1a", 0, 0, 0], ["In", "2e", 0, 0.5, 0.5], ["In", "2h", 0.5, 0.5, 0.3055], ["In", "4i", 0, 0.5, 0.1177]], "relaxed_in": "r²SCAN", "starting_structure": "a measured one from the Crystallography Open Database"}, "ground_state": {"method": "r²SCAN", "program": "dft", "energy_above_hull_meV_per_atom": 1, "magnetic_order": "none"}, "notes_on_the_results": {"notes": ["Of the sites that DFT relaxed, the cheapest is In1. The energy with no atom moved is rough, since it adds the gain by relaxing as found on the relaxation's coarser k-points.", "Relaxing moves the nearest atoms: 8 In by 0.04 Å inwards on average; 4 La by under 0.01 Å.", "The final run's finer k-points raised the vacancy's energy by 0.12 eV, which is included. A learned potential (PET-OMat) gave DFT its first guesses, and found no other low minimum by pushing the atoms around this vacancy. Also relaxed: In2, 0.22 eV higher (its largest move is In's 0.10 Å); In3, 0.44 eV higher (its largest move is In's 1.47 Å and its shortest new contact is In–In at 3.59 Å). That comparison is only on the relaxation's coarser k-points."]}, "run_times": {"this_property": ["The learned potential PET-OMat, relaxations of a supercell with a vacancy (54 atoms, 3 defect positions): 67 s on 16 vCPUs (AMD EPYC).", "r²SCAN relaxation in a fixed cell, 5 runs (12 k-points): from 48 s (55 atoms, 4 steps) to 2.0 min (54 atoms, 9 steps) on 16 vCPUs (AMD EPYC), summing to 6.1 min.", "r²SCAN single point, 13 runs: from 29 s (54 atoms, 12 k-points) to 3.8 min (54 atoms, 120 k-points) on 16 vCPUs (AMD EPYC), summing to 16 min.", "r²SCAN single point (11 atoms, 60 k-points): 19 s on 4 vCPUs (AMD EPYC).", "Together these used 6.3 vCPU-hours.", "Its runs, timed or not, include those on the perfect crystal, but not any shared ones behind its element's energy."]}}